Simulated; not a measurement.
{"formula": "MoFe4", "space_group": "I4/mmm", "property": "relaxed structure and formation energy", "method": {"name": "r²SCAN", "program": "dft", "known_error": "On magnetic metals in our tests, it missed measured formation enthalpies by 0.08 eV per atom and volumes by 2% on average. Its competing phases and elements may have used any of our builds. Put on one zero, their energies agreed within 0.13 meV per atom in nine of ten, but about one magnetic run in fifty ended in another state."}, "notes": ["A learned potential took the relaxation's first steps, and DFT finished it. No distortion of lower symmetry was looked for, except any that an order of spins or orbitals brings, so the crystal may be unstable against one.", "The hull is built from a list of measured and predicted phases of these elements, in the same method. Most of those were relaxed by a learned potential and then loosely by DFT, which in a few left the potential's cell as it was.", "In our tests the cohesive energies of 22 transition metals missed by 0.4 eV per atom on average, and a compound carries its elements' errors in proportion.", "The states at the Fermi level are averaged over about 0.1 eV.", "A label such as Fe1 counts that element's sites, in the structure's order.", "The formation energy is relative to bcc Mo and ferromagnetic bcc Fe.", "r²SCAN puts the magnetic metals Cr, Fe and Co too low in energy beside many of their compounds, so one that has been made can seem unstable, most of all where that element is among its competing phases. In our tests, the formation energies of CoSb, Co₂P, Zr₂Co, HfCo₂, FeGe, FeSi and Cr₃Si lay about 0.1 to 0.2 eV per atom above measured ones, but those of Pt's alloys with Cr or Fe (CrPt₃, FePt, FePt₃ and Fe₃Pt) lay about as far below.", "r²SCAN can give a metal moments that are too large, or that the real one lacks, and can choose the wrong order."], "structure": {"cell": {"a": 2.903, "c": 14.679}, "sites": [["Mo", "2a", 0, 0, 0], ["Fe", "4e", 0, 0, 0.2017], ["Fe", "4e", 0, 0, 0.3929]], "relaxed_in": "r²SCAN", "before_relaxation": {"source": "a calculated one from the Alexandria database", "space_group": "I4/mmm", "cell": {"a": 2.907, "c": 14.655}, "sites": [["Mo", "2a", 0, 0, 0], ["Fe", "4e", 0, 0, 0.2017], ["Fe", "4e", 0, 0, 0.3927]]}}, "values": {"formation_energy_eV_per_atom": 0.083, "energy_above_hull_meV_per_atom": 83, "cohesive_energy_eV_per_atom": 4.78, "band_gap_eV": 0.0, "states_at_fermi_level_per_eV_per_atom": 0.74, "unenhanced_sommerfeld_coefficient_mJ_per_K2_per_mol_of_atoms": 1.75, "density_g_per_cm3": 8.57, "volume_Å3_per_atom": 12.37, "magnetic_order": "ferromagnetic", "kind_of_order_is_decided_in_this_method": true, "net_moment_μB_per_formula_unit": 9.34, "dimensions_of_bonding": 3, "is_polar": false, "nearest_neighbours_Å": {"Fe–Fe": 2.48, "Mo–Fe": 2.59}, "neighbours": {"Mo": "10 Fe (8 at 2.59 and 2 at 2.96 Å) and 4 Mo at 2.90 Å", "Fe1": "13 Fe (8 at 2.48 to 2.50 and 5 at 2.81 to 2.90 Å) and 1 Mo at 2.96 Å", "Fe2": "9 Fe (4 at 2.48, 1 at 2.81 and 4 at 2.90 Å) and 4 Mo at 2.59 Å"}, "lowest_mixture_of_other_formulas": [{"formula": "Fe", "share_of_atoms": 0.8}, {"formula": "Mo", "share_of_atoms": 0.2}], "energy_above_that_mixture_meV_per_atom": 83}, "notes_on_the_results": {"notes": ["Another structure of this formula, one from Alexandria in space group I4/m, lies 5 meV per atom below the crystal. That structure has a formation energy of 0.077 eV per atom and 12.3 Å³ per atom, and is listed with 5 atoms in its primitive cell. On its own mesh of k-points, that structure's gap is zero in r²SCAN."]}, "run_times": {"relaxation_and_ground_state": ["The learned potential PET-OMat, first guess at the structure, which DFT may not use (5 atoms): 13 s on 4 vCPUs (AMD EPYC).", "r²SCAN single point, 3 runs (spin-polarised): from 13 s (5 atoms, 144 k-points) to 67 s (10 atoms, 392 k-points, light settings) on 4 vCPUs (Intel Xeon), summing to 1.7 min.", "r²SCAN relaxation (5 atoms, 675 k-points, spin-polarised, 7 steps): 31 s on 4 vCPUs (Intel Xeon).", "r²SCAN relaxation, 3 runs (10 atoms, spin-polarised): from 17 s (324 k-points, 5 steps) to 20 s (336 k-points, 7 steps) on 16 vCPUs, summing to 54 s.", "r²SCAN single point, 17 runs: from 8 s (5 atoms, 800 k-points, light settings) to 33 s (10 atoms, 400 k-points, spin-polarised, light settings) on 4 vCPUs (Intel Xeon), summing to 5.3 min.", "r²SCAN single point, 6 runs (spin-polarised): from 8 s (10 atoms, 800 k-points) to 21 s (20 atoms, 288 k-points, light settings) on 16 vCPUs, summing to 81 s.", "r²SCAN single point with band energies (5 atoms, 1,600 k-points, bands at 312 k-points, spin-polarised): 7 s on 16 vCPUs (AMD EPYC).", "Together these used 69 vCPU-minutes."]}}